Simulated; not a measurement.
{"capacitor": "A film of polar (Pca2₁) Hf₀.₅Zr₀.₅O₂ (001), 8 cation planes thick, at the polar bulk's lattice, between W(110) electrodes, with 1/2 O added and 1/2 H added for each outermost cation at the top face", "model": "It's a periodic stack at 0 K, which starts as one domain with abrupt, coherent interfaces, though the search may move their outermost anions. One slab of the electrode joins the film's top to the next image's bottom, which shorts the capacitor. The cell's area is 79.2 Å², each plane has 6 of the film's cations, and the electrodes are strained onto it. The alloy is one ordered arrangement, with the same composition in every layer, so its gap can differ from a random alloy's. Unless a change is named, the film starts stoichiometric, with each face ending in half of a plane of O, one for each outermost cation. Polarisation is counted from the cubic fluorite's, with every O kept between its two planes of cations.", "method": "Plane-wave PAW DFT in VASP 6.6.1 at 520 eV, with 2 irreducible k-points, Gaussian smearing of 0.15 eV and no spin. For each face the learned potential PET-MAD proposed structures, from a basin-hopping search of the registry and the outermost atoms' places, at one orientation of the electrode. Where it found several low ones, they were ranked by three DFT steps each, in a film of 6 cation planes whose middle was held as in the bulk. The whole stack's atoms and its third cell vector were then relaxed in r²SCAN+rVV10, with PET-MAD proposing the steps. Every other method is a single point on that structure. A barrier is the distance from the Fermi level to the film's band edge, extrapolated to its outermost cations along the straight line of the electrostatic potential at its middle's atoms, whose slope is the field. In a polar (001) fluorite that line is fitted with a tail from each face, which falls to 31% a plane, so its field is the one that the middle would have without the faces' distortions. r²SCAN+rVV10's edges are those of a crystal that repeats the film's middle, on a Γ-centred mesh and without spin–orbit coupling. Each other method's edges are those, moved by its difference from r²SCAN+rVV10 in the bulk. r²SCAN+rVV10, PBEsol, LDA and RPBE, whose gaps are too small, are each self-consistent in the whole stack, as is TASK, whose gap is wider. The values with HSE06's edges keep r²SCAN+rVV10's potential and Fermi level in the stack. The polarisation is the Berry phase of the crystal that repeats the middle, and the displacement field adds the electrons' response to the film's field, by PBEsol's optical permittivity. A layer's offset is null where it lacks a fifth or more of the bulk's anions. A contact is a pair within 1.2 times the sum of its covalent radii, and isn't a bond where anions lie between two metals.", "known_errors": "These ideal interfaces miss our marks against measured ones, which are rough, oxidised and full of defects. Our 52 barriers with HSE06's edges are a mean of 0.6 eV (28%) off, counting three that we couldn't calculate as wholly wrong, and their changes between electrodes 0.47 eV (94%), with 71% of signs right. In GaN the Fermi level always came out too near the valence band, by up to 1.2 eV. In our own tests, HSE06 in the whole stack differed from its edges alone by a mean of 0.15 eV, and by up to 0.7 (25%). An electrode twice as thick moved two stacks' barriers by up to 0.07 eV (3%), and Quantum ESPRESSO matched VASP's PBEsol barriers to a mean of 0.01 eV (under 1%). The barriers' changes on switching also miss our mark. Eight are a mean of 0.7 eV (130%) from measured ones, which is worse than guessing no change. SrRuO₃'s screening length on BaTiO₃ is 2.1 and 3.4 times two measured ones. An electrode twice as thick moved two stacks' changes by 0.05 eV (14 and 10%). The four built-in voltages that we checked against measurements were a mean of 1.3 V (about 190%) off, and two had the wrong sign. These energies have no measured values to be checked against. Faces of nearly the same energy can have very different barriers, and the search can miss a lower one. Between HfO₂, Hf₀.₅Zr₀.₅O₂ and ZrO₂ on one electrode, beyond the usual shift between those films, 30% of the barriers differed by over 0.25 eV (14% of their mean), and the worst by 2.5 eV, which can reverse the change on switching. So such a difference may come from the face that was found, and not from the film or electrode.", "numerical_checks": {"polarised_upwards": "The relaxation took 9 DFT points, and left a largest force of 0.024 eV/Å. With the faces' tails fitted, r²SCAN+rVV10's voltage across the film, as the top's barrier less the bottom's, is 0.16 V, where a plain line gives 0.08. A single point with spin ended with no moment over 0.05 µB. A finer k-mesh moves PBEsol's barriers by up to 0.015 eV (0.4% of its gap), and the voltage across the film from 0.171 to 0.155 V (by 10%).", "polarised_downwards": "The relaxation took 8 DFT points, and left a largest force of 0.015 eV/Å. With the faces' tails fitted, r²SCAN+rVV10's voltage across the film, as the top's barrier less the bottom's, is -0.40 V, where a plain line gives -0.21. A single point with spin, repeated with a tighter tolerance as it hadn't settled, ended with no moment over 0.05 µB. A finer k-mesh moves PBEsol's barriers by up to 0.013 eV (0.3% of its gap), and the voltage across the film from -0.392 to -0.398 V (by 2%)."}, "the_film's_bulk": {"lattice": "stress-free", "atoms_in_its_cell": 12, "that_cell's_r²SCAN+rVV10_edges_A": [5.245, 5.035, 5.057], "angles_deg": [90.0, 90.0, 90.0], "gaps_eV": {"r²SCAN+rVV10": 4.59, "PBEsol": 4.03, "LDA": 3.97, "RPBE": 4.14, "TASK": 5.33, "HSE06": 5.75}, "the_polar_phase's_r²SCAN+rVV10_polarisation_across_the_film_uC_per_cm2": 54.7, "its_PBEsol_optical_permittivity": 5.22}, "the_electrodes": {"crystal": "bcc W", "face": "W(110)", "r²SCAN+rVV10_bulk_a_b_c_A": [3.153, 3.153, 3.153], "principal_strains_to_fit_the_film_percent": [2.1, 0.3], "atomic_planes": 5, "atoms_in_its_first_plane": {"W": 11}}, "on_switching": {"about": "Each polarity has its own lowest interfaces, so these include any change in their bonding or registry, which a real electrode may not follow. The effective screening length is ε₀ times the barrier's change over the displacement field's, and is negative where that bonding outweighs the imperfect screening.", "the_bottom_electrode": {"electron_barrier_with_the_polarisation_pointing_away_less_towards_it_eV": {"r²SCAN+rVV10": -0.5, "PBEsol": -0.45, "LDA": -0.44, "RPBE": -0.46, "TASK": -0.54, "the_methods_agree_in_sign": "yes", "PBEsol_on_a_finer_k-mesh": -0.45}, "r²SCAN+rVV10_effective_screening_length_A": -0.038}, "the_top_electrode": {"electron_barrier_with_the_polarisation_pointing_away_less_towards_it_eV": {"r²SCAN+rVV10": -0.06, "PBEsol": -0.11, "LDA": -0.11, "RPBE": -0.11, "TASK": -0.03, "the_methods_agree_in_sign": "too close to tell", "PBEsol_on_a_finer_k-mesh": -0.11}, "r²SCAN+rVV10_effective_screening_length_A": -0.005}, "built-in_voltage_as_the_top's_electron_barrier_less_the_bottom's_interpolated_to_no_displacement_field_V": {"r²SCAN+rVV10": -0.11, "PBEsol": -0.1, "LDA": -0.09, "RPBE": -0.11, "TASK": -0.1, "the_methods_agree_in_sign": "yes"}, "mean_of_the_two_electron_barriers_upwards_less_downwards_eV": {"r²SCAN+rVV10": -0.22, "PBEsol": -0.17, "LDA": -0.17, "RPBE": -0.18, "TASK": -0.25, "the_methods_agree_in_sign": "yes"}, "energy_polarised_upwards_less_downwards_J_per_m2": {"r²SCAN+rVV10": 0.06, "PBEsol": 0.03, "LDA": -0.01, "RPBE": 0.11, "the_methods_agree_in_sign": "too close to tell", "PBEsol_on_a_finer_k-mesh": 0.03}, "r²SCAN+rVV10_voltage_on_the_top_electrode_that_would_make_both_equally_stable_to_first_order_V": -0.05}, "what_the_change_does": {"about": "These are against the same capacitor with no change. The changed face was searched afresh, so they include any change in its reconstruction or registry, which can outweigh a small change's own effect. The O comes from O₂ and the H comes from H₂ at 0 K, with no zero-point energy or correction of the molecule's binding.", "without_the_change": "It stays polar, with 107% of the bulk's polarisation across its middle.", "polarised_upwards": {"outcome": "It stays polar, with 102% of the bulk's polarisation across its middle.", "shift_of_the_top's_electron_barrier_eV": {"r²SCAN+rVV10": -0.36, "PBEsol": -0.3, "LDA": -0.29, "RPBE": -0.32, "TASK": -0.39, "the_methods_agree_in_sign": "yes"}, "energy_of_the_change_eV_for_each_OH_added": {"r²SCAN+rVV10": -4.55, "PBEsol": -4.31, "LDA": -4.95, "RPBE": -3.46, "the_methods_agree_in_sign": "yes", "PBEsol_on_a_finer_k-mesh": -4.33}}, "polarised_downwards": {"outcome": "It stays polar, with 107% of the bulk's polarisation across its middle.", "shift_of_the_top's_electron_barrier_eV": {"r²SCAN+rVV10": 0.05, "PBEsol": 0.03, "LDA": 0.04, "RPBE": 0.03, "TASK": 0.1, "the_methods_agree_in_sign": "too close to tell"}, "energy_of_the_change_eV_for_each_OH_added": {"r²SCAN+rVV10": -4.65, "PBEsol": -4.36, "LDA": -4.93, "RPBE": -3.64, "the_methods_agree_in_sign": "yes", "PBEsol_on_a_finer_k-mesh": -4.39}}}, "polarised_upwards": {"outcome": "It stays polar, with 102% of the bulk's polarisation across its middle.", "between_the_outermost_cation_planes_A": 17.66, "barriers_at_the_bottom_and_top_eV": {"HSE06's edges on r²SCAN+rVV10's line-up": {"for_electrons": [1.94, 2.1], "for_holes": [3.83, 3.67]}, "r²SCAN+rVV10": {"for_electrons": [1.52, 1.68], "for_holes": [3.1, 2.94]}, "PBEsol": {"for_electrons": [1.27, 1.45], "for_holes": [2.77, 2.6]}, "LDA": {"for_electrons": [1.22, 1.4], "for_holes": [2.77, 2.6]}, "RPBE": {"for_electrons": [1.34, 1.5], "for_holes": [2.82, 2.65]}, "TASK": {"for_electrons": [1.83, 2.01], "for_holes": [3.51, 3.33]}, "PBEsol_on_a_finer_k-mesh": {"for_electrons": [1.29, 1.44], "for_holes": [2.75, 2.6]}}, "upward_field_in_the_film_MV_per_cm": {"r²SCAN+rVV10": 0.9, "PBEsol": 1.0, "LDA": 1.0, "RPBE": 1.0, "TASK": 1.0}, "r²SCAN+rVV10_in_the_middle": {"upward_polarisation_of_its_structure_at_no_field_uC_per_cm2": 55.6, "upward_displacement_field_uC_per_cm2": 56.0, "strain_across_the_film_percent": -0.1}, "r²SCAN+rVV10_cation_planes_from_the_bottom": {"height_A": [0.0, 2.5, 5.04, 7.56, 10.09, 12.62, 15.15, 17.66], "cations'_offset_above_their_layer's_anions_A": [null, 0.28, 0.29, 0.29, 0.3, 0.29, 0.3, 0.3], "that_offset_in_the_bulk_A": [0.29, 0.29, 0.29, 0.29, 0.29, 0.29, 0.29, 0.29], "states_at_the_Fermi_level_per_eV_and_cation": [0.094, 0.0056, 0.00028, 2.3e-05, 2.5e-05, 0.00027, 0.005, 0.071], "cations'_mean_Bader_charge_e": [2.44, 2.67, 2.67, 2.67, 2.67, 2.67, 2.67, 2.52]}, "r²SCAN+rVV10_interfaces": {"bottom": {"outermost_cations_to_the_electrode's_first_plane_A": 2.79, "that_plane's_buckling_A": 0.25, "outermost_non-metals'_heights_beyond_those_cations_A": {"O": [1.12, 1.2, 1.22, 1.37, 1.38, 1.48]}, "contacts_from_the_film_to_the_electrode": [{"pair": "O–W", "per_nm2": 18.9, "shortest_and_mean_A": [2.07, 2.18]}, {"pair": "Hf–W", "per_nm2": 15.1, "shortest_and_mean_A": [2.94, 3.51]}, {"pair": "Zr–W", "per_nm2": 13.9, "shortest_and_mean_A": [2.94, 3.41]}], "Bader_charge_of_the_electrode's_nearer_half_e_per_nm2": 3.23, "outermost_non-metals'_mean_Bader_charges_e": {"O": -1.26}, "search": "PET-MAD relaxed 192 structures, and DFT tried 4. In J/m² over the chosen one they had 0.00, 0.04, 0.20, 0.16 in r²SCAN+rVV10, roughly, and 0.00, 0.04, 0.13, 0.14 on PET-MAD."}, "top": {"outermost_cations_to_the_electrode's_first_plane_A": 2.77, "that_plane's_buckling_A": 0.37, "outermost_non-metals'_heights_beyond_those_cations_A": {"H": [1.1, 1.29, 2.0], "O": [0.41, 0.5, 0.68, 0.69, 0.7, 0.89, 0.96, 1.2, 1.45]}, "contacts_from_the_film_to_the_electrode": [{"pair": "H–W", "per_nm2": 7.6, "shortest_and_mean_A": [1.78, 1.97]}, {"pair": "O–W", "per_nm2": 16.4, "shortest_and_mean_A": [1.97, 2.15]}, {"pair": "Zr–W", "per_nm2": 13.9, "shortest_and_mean_A": [2.93, 3.4]}, {"pair": "Hf–W", "per_nm2": 12.6, "shortest_and_mean_A": [2.99, 3.35]}], "Bader_charge_of_the_electrode's_nearer_half_e_per_nm2": 4.78, "outermost_non-metals'_mean_Bader_charges_e": {"H": -0.49, "O": -1.25}, "search": "PET-MAD relaxed 192 structures, and DFT tried 4. In J/m² over the chosen one they had 0.00, 0.04, 0.23, 0.22 in r²SCAN+rVV10, roughly, and 0.00, 0.01, 0.05, 0.12 on PET-MAD."}}, "r²SCAN+rVV10_structure": {"formula": "O99Hf24Zr24H3W55", "cell_A": [[5.245, 0.0, 0.0], [0.005, 15.105, 0.0], [2.127, 5.059, 32.006]], "only_these_atoms_are_printed": "those from 0.7 Å inside the outermost cations' planes to 3.7 Å outside", "atoms_x_y_z_A": "W 3.42 3.06 -2.91; W 0.65 4.56 -2.91; W 2.13 11.33 -2.89; W 4.95 10.03 -2.84; W 3.89 0.49 -2.83; W 2.46 8.51 -2.75; W 1.54 14.23 -2.74; W 0.98 1.77 -2.72; W 2.99 5.82 -2.72; W 0.03 7.12 -2.71; W 4.42 12.65 -2.67; O 1.37 9.95 -1.48; O 4.19 8.71 -1.38; O 3.36 14.20 -1.37; O 0.68 3.35 -1.22; O 3.28 4.24 -1.20; O 0.58 13.38 -1.12; Hf 5.04 4.92 -0.05; Zr 2.43 12.67 -0.04; Zr 2.40 2.62 -0.03; Hf 5.07 15.05 0.00; Zr 2.54 7.55 0.03; Hf 5.11 10.03 0.09; O 0.77 6.62 0.62; O 3.39 11.01 0.67; O 3.38 0.95 0.69; Zr 2.72 5.09 17.56; Hf 0.18 12.60 17.63; Hf 0.16 7.62 17.66; Zr 2.76 10.07 17.66; Hf 0.11 2.65 17.67; Zr 2.75 14.99 17.75; O 2.11 11.93 18.07; O 4.75 10.77 18.16; O 3.57 6.84 18.34; O 4.17 1.19 18.35; O 0.99 5.89 18.35; O 4.14 4.08 18.54; O 1.53 1.37 18.62; H 3.85 13.47 18.76; O 1.52 8.74 18.86; H 1.41 3.75 18.95; O 1.07 13.88 19.11; H 4.28 9.14 19.65; W 2.12 12.25 20.23; W 0.93 5.52 20.36; W 4.95 10.96 20.36; W 3.33 6.76 20.39; W 4.53 13.69 20.39; W 1.38 2.70 20.42; W 4.14 1.32 20.46; W 3.79 4.06 20.49; W 1.72 0.12 20.49; W 2.63 9.58 20.54; W 0.38 8.15 20.60"}}, "polarised_downwards": {"outcome": "It stays polar, with 107% of the bulk's polarisation across its middle.", "between_the_outermost_cation_planes_A": 17.62, "barriers_at_the_bottom_and_top_eV": {"HSE06's edges on r²SCAN+rVV10's line-up": {"for_electrons": [2.43, 2.03], "for_holes": [3.33, 3.73]}, "r²SCAN+rVV10": {"for_electrons": [2.01, 1.61], "for_holes": [2.59, 2.99]}, "PBEsol": {"for_electrons": [1.72, 1.33], "for_holes": [2.31, 2.71]}, "LDA": {"for_electrons": [1.66, 1.29], "for_holes": [2.32, 2.7]}, "RPBE": {"for_electrons": [1.8, 1.39], "for_holes": [2.35, 2.76]}, "TASK": {"for_electrons": [2.37, 1.98], "for_holes": [2.97, 3.36]}, "PBEsol_on_a_finer_k-mesh": {"for_electrons": [1.74, 1.34], "for_holes": [2.3, 2.7]}}, "upward_field_in_the_film_MV_per_cm": {"r²SCAN+rVV10": -2.3, "PBEsol": -2.2, "LDA": -2.1, "RPBE": -2.3, "TASK": -2.2}, "r²SCAN+rVV10_in_the_middle": {"upward_polarisation_of_its_structure_at_no_field_uC_per_cm2": -58.4, "upward_displacement_field_uC_per_cm2": -59.4, "strain_across_the_film_percent": -0.2}, "r²SCAN+rVV10_cation_planes_from_the_bottom": {"height_A": [0.0, 2.49, 5.0, 7.52, 10.05, 12.57, 15.11, 17.62], "cations'_offset_above_their_layer's_anions_A": [null, -0.31, -0.31, -0.31, -0.31, -0.31, -0.3, -0.31], "that_offset_in_the_bulk_A": [-0.29, -0.29, -0.29, -0.29, -0.29, -0.29, -0.29, -0.29], "states_at_the_Fermi_level_per_eV_and_cation": [0.23, 0.0089, 0.00063, 5e-05, 1e-05, 0.00012, 0.0016, 0.03], "cations'_mean_Bader_charge_e": [2.29, 2.66, 2.67, 2.67, 2.67, 2.67, 2.67, 2.62]}, "r²SCAN+rVV10_interfaces": {"bottom": {"outermost_cations_to_the_electrode's_first_plane_A": 2.55, "that_plane's_buckling_A": 0.34, "outermost_non-metals'_heights_beyond_those_cations_A": {"O": [0.31, 0.35, 0.43, 0.46, 0.51, 0.89]}, "contacts_from_the_film_to_the_electrode": [{"pair": "O–W", "per_nm2": 8.8, "shortest_and_mean_A": [2.02, 2.09]}, {"pair": "Zr–W", "per_nm2": 15.1, "shortest_and_mean_A": [2.82, 3.26]}, {"pair": "Hf–W", "per_nm2": 15.1, "shortest_and_mean_A": [2.84, 3.3]}], "Bader_charge_of_the_electrode's_nearer_half_e_per_nm2": -0.08, "outermost_non-metals'_mean_Bader_charges_e": {"O": -1.26}, "search": "PET-MAD relaxed 192 structures, and DFT tried 4. In J/m² over the chosen one they had 0.00, 0.08, 0.11, 0.12 in r²SCAN+rVV10, roughly, and 0.00, 0.07, 0.09, 0.11 on PET-MAD."}, "top": {"outermost_cations_to_the_electrode's_first_plane_A": 3.09, "that_plane's_buckling_A": 0.25, "outermost_non-metals'_heights_beyond_those_cations_A": {"H": [1.67, 1.73, 2.07], "O": [1.17, 1.31, 1.34, 1.38, 1.39, 1.51, 1.56, 1.79, 1.83]}, "contacts_from_the_film_to_the_electrode": [{"pair": "H–W", "per_nm2": 8.8, "shortest_and_mean_A": [1.81, 1.93]}, {"pair": "O–W", "per_nm2": 24.0, "shortest_and_mean_A": [1.98, 2.14]}, {"pair": "Hf–W", "per_nm2": 11.4, "shortest_and_mean_A": [3.15, 3.57]}, {"pair": "Zr–W", "per_nm2": 13.9, "shortest_and_mean_A": [3.21, 3.67]}], "Bader_charge_of_the_electrode's_nearer_half_e_per_nm2": 8.03, "outermost_non-metals'_mean_Bader_charges_e": {"H": -0.46, "O": -1.22}, "search": "PET-MAD relaxed 192 structures, and DFT tried 4. In J/m² over the chosen one they had 0.00, 0.20, 0.22, 0.25 in r²SCAN+rVV10, roughly, and 0.00, 0.23, 0.26, 0.27 on PET-MAD."}}, "r²SCAN+rVV10_structure": {"formula": "O99Hf24Zr24H3W55", "cell_A": [[5.245, 0.0, 0.0], [0.005, 15.105, 0.0], [-2.43, 5.333, 32.061]], "only_these_atoms_are_printed": "those from 0.7 Å inside the outermost cations' planes to 3.7 Å outside", "atoms_x_y_z_A": "W 4.96 6.94 -2.75; W 2.64 5.61 -2.73; W 1.57 11.09 -2.61; W 0.76 1.47 -2.59; W 3.68 0.11 -2.58; W 3.90 12.44 -2.55; W 1.16 13.82 -2.55; W 2.02 8.29 -2.48; W 4.50 9.75 -2.43; W 3.09 2.81 -2.41; W 0.33 4.29 -2.41; O 3.74 13.84 -0.89; O 1.11 13.92 -0.51; O 1.88 8.29 -0.46; O 4.46 9.42 -0.43; O 0.48 4.29 -0.35; O 3.10 3.03 -0.31; Zr 2.40 0.27 -0.08; Zr 2.53 10.17 0.00; Hf 5.11 12.47 0.01; Hf 5.05 2.41 0.01; Zr 2.47 4.96 0.02; Hf 5.21 7.59 0.04; O 1.88 9.11 16.98; O 1.89 4.14 17.00; O 4.50 8.46 17.05; Zr 2.85 2.36 17.53; Hf 0.19 0.16 17.56; Zr 2.73 12.57 17.62; Hf 0.19 10.16 17.65; Hf 0.12 5.14 17.65; Zr 2.72 7.37 17.71; O 4.30 1.34 18.79; O 1.70 1.33 18.92; O 3.81 5.84 18.96; O 1.17 6.59 19.00; O 1.43 11.50 19.01; O 4.06 10.69 19.13; O 0.72 14.14 19.18; H 2.80 3.50 19.29; H 1.62 9.15 19.35; O 3.25 13.62 19.41; O 0.40 4.02 19.45; H 4.35 8.24 19.69; W 1.96 15.07 20.56; W 1.64 2.65 20.60; W 3.85 4.21 20.61; W 0.83 8.13 20.62; W 3.14 9.47 20.67; W 0.21 10.93 20.70; W 4.86 13.72 20.77; W 3.61 6.85 20.79; W 2.51 12.27 20.81; W 1.14 5.42 20.81; W 4.42 1.39 20.82"}}, "run_times": ["r²SCAN+rVV10 relaxation of the film's bulk crystal in VASP (12 atoms): 974 s on 32 vCPUs (AMD EPYC).", "r²SCAN+rVV10, PBEsol, LDA, RPBE, TASK band edges of the film's bulk crystal in VASP (12 atoms): 110 s on 32 vCPUs (AMD EPYC).", "HSE06 band edges of the film's bulk crystal in VASP (12 atoms): 2,856 s on 32 vCPUs (AMD EPYC).", "r²SCAN+rVV10 Berry phases and PBEsol optical permittivity of the film's bulk crystal in VASP (12 atoms): 1,084 s on 32 vCPUs (AMD EPYC).", "r²SCAN+rVV10 relaxation of an electrode's bulk crystal in VASP (2 atoms): 181 s on 16 vCPUs (AMD EPYC).", "r²SCAN+rVV10 relaxation and single points of a molecule in VASP, 2 runs (2 atoms): 117 to 313 s each on 16 vCPUs (AMD EPYC).", "search for an interface's structure with the learned potential PET-MAD, 4 runs (127 to 133 atoms): 578 to 861 s each on 32 vCPUs (AMD EPYC, Intel Xeon).", "first relaxation of a capacitor with the learned potential PET-MAD, 18 runs (163 to 205 atoms): 20 to 75 s each on 8 vCPUs (AMD EPYC, Intel Xeon).", "r²SCAN+rVV10 relaxation of a capacitor in VASP, with steps from PET-MAD, 19 runs (163 to 205 atoms): 1,349 to 5,718 s each on 32 vCPUs (AMD EPYC, Intel Xeon).", "r²SCAN+rVV10 single point of a capacitor in VASP, with Bader charges by critic2, 3 runs (199 to 205 atoms): 1,419 to 2,313 s each on 32 vCPUs (AMD EPYC).", "PBEsol, LDA, RPBE single points of a capacitor in VASP, 3 runs (199 to 205 atoms): 1,340 to 2,544 s each on 32 vCPUs (AMD EPYC, Intel Xeon).", "PBEsol single point of a capacitor in VASP, 3 runs (199 to 205 atoms): 1,696 to 2,415 s each on 32 vCPUs (AMD EPYC).", "r²SCAN+rVV10 single point of a capacitor with spin in VASP, 3 runs (199 to 205 atoms): 2,058 to 2,469 s each on 32 vCPUs (AMD EPYC).", "TASK single point of a capacitor in VASP, 3 runs (199 to 205 atoms): 1,550 to 2,053 s each on 32 vCPUs (AMD EPYC, Intel Xeon).", "r²SCAN+rVV10 band edges and Berry phase of a crystal that repeats the film's middle in VASP, 3 runs (12 atoms): 81 to 97 s each on 32 vCPUs (AMD EPYC).", "tighter r²SCAN+rVV10 single point of a capacitor with spin in VASP, 2 runs (199 to 205 atoms): 3,344 to 4,264 s each on 32 vCPUs (AMD EPYC, Intel Xeon)."]}